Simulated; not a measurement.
{"formula": "Cs2TiS3", "space_group": "Cmcm", "property": "band gap", "method": {"name": "HSE06, without phonons or spin–orbit coupling, but for the values that name the coupling", "program": "dft", "known_error": "In our tests on 150 semiconductors to which it gave 1 to 4 eV, HSE06 missed the measured gap by 0.3 eV on average, and was up to about 1 eV too narrow in ionic ones."}, "notes": ["Coordinates of k are in the reciprocal axes of the conventional cell."], "values": {"band_gap_eV": 2.23, "gap_type": "direct", "valence_top_at": "zone-boundary point k = (1, 0, 0)", "conduction_bottom_at": "zone-boundary point k = (1, 0, 0)", "least_direct_gap_eV": 2.23, "band_gap_with_spin_orbit_eV": 2.23}, "structure": {"cell": {"a": 12.481, "b": 9.032, "c": 6.523}, "sites": [["Cs", "8g", 0.1552, 0.1609, 0.25], ["Ti", "4c", 0, 0.5786, 0.25], ["S", "4c", 0, 0.8254, 0.25], ["S", "8e", 0.3712, 0, 0]], "relaxed_in": "r²SCAN+rVV10", "starting_structure": "a calculated one from the Materials Project"}, "ground_state": {"method": "r²SCAN+rVV10", "program": "dft", "energy_above_hull_meV_per_atom": 0, "band_gap_eV": 1.53, "magnetic_order": "none"}, "notes_on_the_results": {"notes": ["Spin–orbit coupling doesn't change the gap in r²SCAN on this structure, and so is taken not to change HSE06's."]}, "run_times": {"this_property": ["HSE06 single point with band energies (12 atoms, 36 k-points, bands at 2 k-points): 15 s on 16 vCPUs (Intel Xeon).", "r²SCAN single point, 2 runs (12 atoms): 8 s (36 k-points) and 12 s (96 k-points) on 4 vCPUs (Intel Xeon).", "r²SCAN single point with band energies (12 atoms, 36 k-points, bands at 51 k-points): 9 s on 16 vCPUs (Intel Xeon).", "r²SCAN single point with band energies (12 atoms, 36 k-points, bands at 4 k-points): 11 s on 4 vCPUs (Intel Xeon).", "r²SCAN+SOC single point with band energies (12 atoms, 36 k-points, with a search for the band edges over many further k-points): 23 s on 16 vCPUs (Intel Xeon).", "Together these used 15 vCPU-minutes.", "Of these, the runs added for a study of the band edges with spin–orbit coupling (methods run: r²SCAN, r²SCAN+SOC) used 11 vCPU-minutes.", "A calculation may also rest on runs that weren't added for it."]}}